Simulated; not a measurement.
{"formula": "Cs3Rh2H9", "space_group": "P6_3/mmc", "property": "relaxed structure and formation energy", "method": {"name": "r²SCAN", "program": "dft", "known_error": "On compounds other than oxides and halides in our tests, it missed measured formation enthalpies by 0.06 eV per atom and volumes by 1.6% on average. Its competing phases and elements may have used any of our builds. Put on one zero, their energies agreed within 0.13 meV per atom in nine of ten, but about one magnetic run in fifty ended in another state."}, "notes": ["A learned potential took the relaxation's first steps, and DFT finished it. No distortion of lower symmetry was looked for, except any that an order of spins or orbitals brings, so the crystal may be unstable against one.", "The hull is built from a list of measured and predicted phases of these elements, in the same method. Most of those were relaxed by a learned potential and then loosely by DFT, which in a few left the potential's cell as it was.", "In our tests the cohesive energies of 22 transition metals missed by 0.4 eV per atom on average, and a compound carries its elements' errors in proportion.", "The formation energy leaves out zero-point energy, which matters with so much hydrogen.", "A label such as Cs1 counts that element's sites, in the structure's order.", "The formation energy is relative to bcc Cs, fcc Rh and H₂ molecules.", "Our list of phases has no other structure of this formula, so none was compared.", "The gap in r²SCAN is typically 20 to 30% too narrow, by our tests."], "structure": {"cell": {"a": 6.286, "c": 15.351}, "sites": [["Cs", "2b", 0, 0, 0.25], ["Cs", "4f", "1/3", "2/3", 0.0896], ["Rh", "4f", "1/3", "2/3", 0.6678], ["H", "6h", 0.5429, 0.0858, 0.25], ["H", "12k", 0.2226, 0.4452, 0.6003]], "relaxed_in": "r²SCAN", "before_relaxation": {"source": "a calculated one from the Alexandria database", "space_group": "P6_3/mmc", "cell": {"a": 6.345, "c": 15.555}, "sites": [["Cs", "2b", 0, 0, 0.25], ["Cs", "4f", "1/3", "2/3", 0.0891], ["Rh", "4f", "1/3", "2/3", 0.6681], ["H", "6h", 0.5435, 0.087, 0.25], ["H", "12k", 0.2231, 0.4462, 0.6002]]}}, "values": {"formation_energy_eV_per_atom": -0.351, "energy_above_hull_meV_per_atom": 0, "cohesive_energy_eV_per_atom": 2.78, "band_gap_eV": 2.46, "gap_is_direct": false, "least_direct_gap_eV": 2.53, "density_g_per_cm3": 3.88, "volume_Å3_per_atom": 18.76, "magnetic_order": "none", "dimensions_of_bonding": 3, "is_polar": false, "nearest_neighbours_Å": {"Rh–H": 1.59, "Cs–H": 3.15}, "neighbours": {"Cs1": "12 H (6 at 3.18 and 6 at 3.34 Å)", "Cs2": "12 H (3 at 3.15, 6 at 3.21 and 3 at 3.36 Å)", "Rh": "6 H (3 at 1.59 and 3 at 1.85 Å) [RhH₆ octahedron, uneven bonds, angles 78 to 100°]", "H1": "2 Rh at 1.85 Å (86° apart) and 4 Cs (2 at 3.18 and 2 at 3.36 Å)", "H2": "1 Rh at 1.59 Å and 4 Cs (1 at 3.15, 2 at 3.21 and 1 at 3.34 Å)"}, "shortest_distances_of_other_pairs_Å": {"Rh–Rh": 2.52, "Cs–Rh": 3.82}, "lowest_mixture_of_other_formulas": [{"formula": "Cs5Rh2H13", "space_group": "Amm2", "share_of_atoms": 0.857, "formation_energy_eV_per_atom": -0.353, "structure_is_from": "our own calculations"}, {"formula": "Rh3H8", "space_group": "I4/mmm", "share_of_atoms": 0.118, "formation_energy_eV_per_atom": -0.03, "structure_is_from": "our own calculations"}, {"formula": "Rh", "share_of_atoms": 0.025}], "energy_above_that_mixture_meV_per_atom": -45}, "notes_on_the_results": {"notes": ["Through its 6 H, Rh shares a face with 1 Rh. That count leaves out Cs.", "The relaxed crystal is itself among the listed phases, one from Alexandria.", "No moments survive from a start with parallel spins.", "The band gap is indirect, from Γ to M. The least direct gap lies at M."]}, "run_times": {"relaxation_and_ground_state": ["The learned potential PET-MAD, first guess at the structure, which DFT may not use (28 atoms): 17 s on 4 vCPUs (AMD EPYC).", "r²SCAN single point, 2 runs (28 atoms): 17 s (108 k-points) and 23 s (32 k-points, spin-polarised) on 4 vCPUs.", "r²SCAN relaxation (28 atoms, 32 k-points, 6 steps): 11 s on 16 vCPUs (AMD EPYC).", "r²SCAN single point with band energies, 2 runs (28 atoms, 32 k-points): 8 s (bands at 19 k-points) and 14 s (bands at 40 k-points) on 16 vCPUs (Intel Xeon).", "Together these used 13 vCPU-minutes."]}}